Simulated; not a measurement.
{"formula": "HfSnF6", "space_group": "Fm-3m", "property": "phonon spectrum", "method": {"name": "harmonic phonons by finite displacements in r²SCAN", "program": "Our DFT code for the forces and phonopy 4.13 for the interpolation, with our own scripts for the force constants and sums", "known_error": "In our tests of r²SCAN, 11 of 136 crystals with a measured structure had an imaginary mode, and in 7 crystals whose lowest mode was at 20i to 73i cm⁻¹, VASP's lay within 9 cm⁻¹ of it."}, "notes": ["The force constants are from frozen waves at 8 distinct wavevectors, on a superlattice that is at least 24 Å across.", "The LO–TO splitting is from Born charges and ε∞ found by perturbation theory in our DFT code with r²SCAN.", "The zone's boundary is listed only where a wave doubles the cell.", "The dispersion's lines are in the reciprocal axes of the conventional cell, and run from Γ up to the wave that doubles the primitive cell. A point with * is interpolated, which is least sure for the lowest branches, and can make a real mode imaginary. At ζ = 0 the longitudinal modes have their shift for that direction.", "A negative frequency is an imaginary one.", "The values leave out spin–orbit coupling.", "The remaining notes are on the crystal's structure and ground state.", "The gap of a halide in r²SCAN is typically 25 to 35% too narrow, by our tests.", "With spin–orbit coupling a gap in r²SCAN is usually too narrow, so it needn't be nearer the real one than the gap without."], "caution": "Some of these results are doubtful; see the notes after them.", "structure": {"cell": {"a": 8.804}, "sites": [["Hf", "4a", 0, 0, 0], ["Sn", "4b", 0.5, 0.5, 0.5], ["F", "24e", 0.2277, 0, 0]], "relaxed_in": "r²SCAN", "starting_structure": "a calculated one, made by putting other elements into a structure from the Materials Project or the Crystallography Open Database and relaxing it with the learned potential PET-OMat"}, "values": {"has_imaginary_modes": true, "most_imaginary_frequency_cm-1": -73, "most_imaginary_at": "X", "highest_frequency_cm-1": 618, "optical_frequencies_at_gamma_cm-1": [-16, -16, -16, 99, 99, 99, 101, 101, 101, 171, 171, 171, 216, 216, 216, 382, 382, 382, 473, 473, 618], "frequencies_at_zone_boundary_cm-1": {"X": [-73, -35, -35, -14, 50, 50, 53, 53, 56, 106, 109, 109, 197, 197, 202, 202, 220, 227, 384, 384, 387, 473, 551, 606], "L": [-40, -40, 28, 67, 67, 93, 96, 103, 103, 111, 111, 132, 181, 181, 207, 207, 207, 212, 422, 422, 443, 443, 573, 597]}, "dispersion_cm-1": {"(ζ, 0, 0)": {"ζ = 0": [-16, -16, -16, 0, 0, 0, 99, 99, 101, 101, 101, 164, 171, 171, 172, 216, 216, 216, 382, 382, 473, 473, 553, 618], "ζ = 1/4*": [-23, -23, -16, 10, 10, 46, 97, 97, 102, 102, 102, 153, 174, 174, 179, 215, 215, 216, 384, 384, 464, 473, 558, 616], "ζ = 1/2": [-32, -32, -15, 19, 19, 61, 86, 86, 104, 106, 106, 122, 181, 181, 201, 211, 211, 218, 383, 383, 441, 473, 556, 610], "ζ = 3/4*": [-35, -35, -30, -14, 33, 33, 69, 69, 81, 106, 108, 108, 190, 190, 207, 207, 219, 221, 383, 383, 406, 473, 552, 606], "ζ = 1": [-73, -35, -35, -14, 50, 50, 53, 53, 56, 106, 109, 109, 197, 197, 202, 202, 220, 227, 384, 384, 387, 473, 551, 606]}, "(ζ, ζ, 0)": {"ζ = 0": [-16, -16, -16, 0, 0, 0, 99, 99, 101, 101, 101, 164, 171, 171, 172, 216, 216, 216, 382, 382, 473, 473, 553, 618], "ζ = 1/4*": [-33, -26, 7, 15, 44, 53, 98, 98, 103, 105, 106, 152, 173, 176, 183, 213, 214, 217, 385, 395, 462, 469, 558, 613], "ζ = 1/2": [-55, -33, 25, 30, 65, 78, 85, 89, 105, 106, 110, 130, 181, 187, 199, 208, 211, 220, 384, 422, 443, 453, 565, 601], "ζ = 3/4*": [-69, -37, 39, 45, 46, 53, 70, 71, 78, 107, 109, 121, 192, 195, 198, 203, 220, 225, 386, 398, 417, 463, 559, 602], "ζ = 1": [-73, -35, -35, -14, 50, 50, 53, 53, 56, 106, 109, 109, 197, 197, 202, 202, 220, 227, 384, 384, 387, 473, 551, 606]}, "(ζ, ζ, ζ)": {"ζ = 0": [-16, -16, -16, 0, 0, 0, 99, 99, 101, 101, 101, 164, 171, 171, 172, 216, 216, 216, 382, 382, 473, 473, 553, 618], "ζ = 1/8*": [-23, -23, -10, 24, 24, 32, 100, 100, 100, 102, 102, 160, 172, 172, 176, 215, 215, 216, 386, 386, 470, 470, 555, 616], "ζ = 1/4": [-33, -33, 16, 45, 45, 59, 98, 102, 102, 107, 107, 151, 176, 176, 187, 212, 212, 217, 397, 397, 463, 463, 560, 610], "ζ = 3/8*": [-38, -38, 25, 61, 61, 81, 97, 103, 103, 110, 110, 140, 180, 180, 199, 209, 209, 215, 412, 412, 451, 451, 569, 601], "ζ = 1/2": [-40, -40, 28, 67, 67, 93, 96, 103, 103, 111, 111, 132, 181, 181, 207, 207, 207, 212, 422, 422, 443, 443, 573, 597]}}, "density_of_states": {"bin_width_cm-1": 40, "percent_of_modes": [7, 12, 18, 3, 10, 15, 0, 0, 0, 5, 6, 6, 0, 2, 3, 3], "percent_imaginary": 8.9}, "mean_frequency_cm-1": null, "zero_point_energy_meV_per_atom": null, "vibrational_entropy_J_per_K_mol_atoms": null, "isochoric_heat_capacity_J_per_K_mol_atoms": null}, "ground_state": {"method": "r²SCAN", "program": "our DFT code", "energy_above_hull_meV_per_atom": 75, "magnetic_order": "none"}, "notes_on_the_results": {"notes": ["There are imaginary modes at 8 of the 8 wavevectors that were calculated. The lowest calculated mode is 73i cm⁻¹ at X. It has 64% of its kinetic energy on F and 32% on Hf, and moves the atoms mostly along the wavevector. F moves furthest. So the crystal would distort at 0 K, unless zero-point motion prevents it. Heat can make such a structure stable, which harmonic phonons can't show.", "The optical frequencies at Γ are without the shift of the longitudinal modes, which takes none above the highest.", "The sums over the modes don't count as values, since they need every mode to be real. With every imaginary mode, which is 8.9% of all, taken as a real one of the same size, the sums over the zone give a mean frequency of 205 cm⁻¹, a zero-point energy of 38.2 meV per atom, and at 298 K an entropy of 36.6 and a heat capacity of 22.2 J/(K·mol of atoms). The lowest gap in the spectrum runs from 164 to 171 cm⁻¹.", "The remaining notes are on the crystal's structure and ground state.", "The crystal lies 75 meV per atom above another structure of this formula, one built by analogy with a form of ZrSnF₆, in space group P2/c."]}, "run_times": {"this_property": ["Our DFT code, r²SCAN single point, 12 runs: from 9 s (8 atoms, 4×4×4 k-mesh) to 41 s (16 atoms, 32 k-points) on 4 vCPUs (AMD EPYC), summing to 3.9 min.", "Our DFT code, r²SCAN single point, 20 runs (32 atoms, 16 k-points): 14 to 26 s each on 16 vCPUs (AMD EPYC), summing to 5.8 min.", "Our DFT code, r²SCAN DFPT permittivity and Born charges with their ground state (8 atoms, 4×4×4 k-mesh, further k-points of its own for the field's response): 20 s on 4 vCPUs (AMD EPYC).", "phonopy, phonon spectrum and thermal properties from given force constants (8 atoms): 2 s on 4 vCPUs (AMD EPYC).", "phonopy, phonon density of states from given force constants (8 atoms): 4 s on 4 vCPUs (AMD EPYC).", "phonopy, phonon dispersion from given force constants (8 atoms): 2 s on 4 vCPUs (AMD EPYC).", "Together these used 1.8 vCPU-hours."]}}